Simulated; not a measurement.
{"series": "Fluorite oxides with 1 Ba on cation sites and 1 anion vacancy, in a cell of 32 formula units, as a (111) film at -3% strain", "what_changes": "the host", "about": "These values are gathered from the members' own records, and the series may have further members that aren't given here. A pair of members is compared in the methods that have both. The methods disagree on it if two put it in opposite orders, each by more than any stated margin, and it's otherwise too close to tell if one is within that margin. Signs are counted likewise. A percentage is null where the mean size is within the margin. Agreement between methods doesn't show that they're right.", "quantities": [{"quantity": "the tetragonal (P4₂/nmc) phase's energy over that of the polar phase in the film's named orientation, in meV per formula unit"}, {"quantity": "the best-oriented polar phase's energy over that of the polar phase in the film's named orientation, in meV per formula unit"}, {"quantity": "the polar phase's gap, in eV", "methods_and_checks": ["DFT, from structures that the learned potential PET-MAD proposed. Each semilocal functional has its own relaxations, and any other method is a single point on those of r²SCAN+rVV10. A film is a bulk cell, strained from its own composition's stress-free polar phase. The gap counts a defect's level. The nearest checks against measurements follow. The HSE06 gap, against a film of Hf0.5Zr0.5O2: 6% too high on 1 value (mark 10%). This met our marks."], "members": [{"member": "Hf0.5Zr0.5O2"}, {"member": "HfO2"}, {"member": "ZrO2"}], "agreement": {"margin": 0.03, "all methods": {"on_each_member's_sign": {"agree": 3, "disagree": 0}, "on_each_pair's_order": {"agree": 3, "disagree": 0}}}}, {"quantity": "the barrier to uniform reversal across the cation planes, in meV per formula unit"}, {"quantity": "the barrier on the lowest free path found, in meV per formula unit"}, {"quantity": "the polarisation that reverses across the cation planes, in μC/cm²", "methods_and_checks": ["DFT, from structures that the learned potential PET-MAD proposed. Each semilocal functional has its own relaxations, and any other method is a single point on those of r²SCAN+rVV10. A film is a bulk cell, strained from its own composition's stress-free polar phase. The nearest checks against measurements follow, for r²SCAN+rVV10. The polarisation by the tetragonal route, against spontaneous ones inferred from Y-doped HfO2 films: 12% off on 3 values (mark 20%). This met our marks. That polarisation, against √3 times the remanent one of (111) HfO2 films with Ce, Y or Zr: 2.1 times as large on 5 values (mark 20%); the changes are 46% off; 2 of 2 go the right way. This missed our marks. A remanent value counts only the part of a film that is polar and switches."], "members": [{"member": "Hf0.5Zr0.5O2"}, {"member": "HfO2"}, {"member": "ZrO2"}], "agreement": {"margin": 0.3, "all methods": {"on_each_member's_sign": {"agree": 3, "disagree": 0}, "on_each_pair's_order": {"agree": 3, "disagree": 0}}}}]}